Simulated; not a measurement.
{"formula": "SnIrO4", "space_group": "Cmmm", "property": "plasma frequency and Fermi velocity", "method": {"name": "r²SCAN", "program": "The DFT code and BoltzTraP2 26.3.1", "known_error": "In our tests on 28 metals, its plasma frequencies missed the measured ones by 13% in the median and were mostly too high, most of all in the magnets Fe and FeSn, at 1.7 and 2.6 times the measured."}, "notes": ["BoltzTraP2 interpolated the bands from 2871 irreducible k-points. The sums over the Fermi surface are at 300 K, without spin–orbit coupling, averaged over magnetic domains. The plasma frequency is Drude's, unscreened. All electrons are taken to have one mean free path λ, which isn't calculated. Correlations that make electrons heavier are left out.", "These are the figures of the magnetic order that is given, and can change much with that order.", "The remaining notes are on the crystal's structure and ground state.", "Without a U, r²SCAN can turn an insulating oxide or halide with moments into a metal.", "The magnetic orders were compared without spin–orbit coupling, which is strong on Ir, and can change which is lowest.", "r²SCAN can give a metal moments that are too large, or that the real one lacks, and can choose the wrong order."], "caution": "Some of these results are doubtful; see the notes after them.", "values": {"plasma_frequency_eV": 0.98, "rms_fermi_velocity_1e5_m_per_s": 1.88, "resistivity_times_mean_free_path_1e-16_ohm_m2": 103, "lowest_plasma_frequency_eV": 0.61, "highest_plasma_frequency_eV": 1.47, "resistivity_times_mean_free_path_along_best_axis_1e-16_ohm_m2": 50.7, "resistivity_times_mean_free_path_along_worst_axis_1e-16_ohm_m2": 217}, "structure": {"cell": {"a": 6.565, "b": 6.562, "c": 3.196}, "sites": [["Sn", "2a", 0, 0, 0], ["Ir", "2c", 0.5, 0, 0.5], ["O", "4g", 0.3161, 0, 0], ["O", "4j", 0, 0.1966, 0.5]], "relaxed_in": "r²SCAN", "starting_structure": "a calculated one from the Open Quantum Materials Database"}, "ground_state": {"method": "r²SCAN", "program": "dft", "energy_above_hull_meV_per_atom": 94, "magnetic_order": "antiferromagnetic"}, "notes_on_the_results": {"notes": ["The plasma frequency is 1.47 eV along c, 0.61 along b and 0.61 along a, with a root mean square of 0.98. On their own k-mesh, these sums have 0.12 states per eV and atom at the Fermi level.", "The resistivity times λ is 50.7 × 10⁻¹⁶ Ω m² along c, 213 along b and 217 along a, with a harmonic mean of 103.", "A plasma frequency under 0.2 eV may be mostly the k-mesh's noise.", "In this method it has few carriers, whose number rests on a slight overlap of the bands, so these figures are only rough.", "The remaining notes are on the crystal's structure and ground state.", "Spin–orbit coupling takes the ground state's density of states at the Fermi level from 0.14 to 0.25 per eV per atom."]}, "run_times": {"this_property": ["r²SCAN single point with band energies, 9 runs (12 atoms, 640 k-points, spin-polarised): from 17 s (bands at 154 k-points) to 57 s (bands at 320 k-points) on 16 vCPUs (AMD EPYC), summing to 5.3 min.", "BoltzTraP2, band interpolation and Boltzmann transport, 4 runs (12 atoms, 6 bands): from 4 s (154 irreducible k-points) to 58 s (2,871 irreducible k-points) on 4 vCPUs (AMD EPYC), summing to 76 s.", "Together these used 90 vCPU-minutes."]}}